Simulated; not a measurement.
{"series": "Si(CH3)(N(C(CH3)(NCH(CH3)2))(CH(CH3)2))* → iPr-amd* + SiCH3* (iPr-amd is N,N'-diisopropylacetamidinate, C8H17N2), on the clean faces of conductors", "what_changes": "the face", "about": "These values are gathered from the members' own records, and the series may have further members that aren't given here. A pair of members is compared in the methods that have both. The methods disagree on it if two put it in opposite orders, each by more than any stated margin, and it's otherwise too close to tell if one is within that margin. Signs are counted likewise. A percentage is null where the mean size is within the margin. Agreement between methods doesn't show that they're right.", "quantities": [{"quantity": "the reaction's energy, in eV", "methods_and_checks": ["Plane-wave PAW DFT. rev-vdW-DF2 made the structures and vibrations, from starts that learned potentials proposed, and r²SCAN+rVV10, optB88-vdW and RPBE are single points on those structures. optB88-vdW is close kin to rev-vdW-DF2, so their agreement shows little, and RPBE has no dispersion, so it binds large fragments too weakly. A star marks what is adsorbed. Each fragment is alone in its cell on a clean face, where a film that grows is crowded and rough. Energies are electronic, with no zero-point energy unless they say so. Against 9 binding energies of H, O and small molecules on Ru, Rh and Ir, derived from measurements, the mean absolute error was 0.33 eV (29% of the mean size) in rev-vdW-DF2, 0.49 (43%) in r²SCAN+rVV10, 0.33 (29%) in optB88-vdW and 0.29 (25%) in RPBE. In rev-vdW-DF2, all of them were too strong. RPBE's error is mostly that of NH₃ and two alkanes, which it binds too weakly or not at all. In rev-vdW-DF2, 7 differences between them of over 0.2 eV (0.61 on average) were 25% off, and 100% had the right sign. So rev-vdW-DF2 missed our pass mark (0.2 eV and 25%, with differences under 50% off and 85% right in sign). Trends between faces are barely tested. No measured case had a halogen, a precursor or a large ligand, or was on Mo or a compound."], "members": [{"member": "Co(0001)", "rev-vdW-DF2": -0.21, "r²SCAN+rVV10": -0.21, "optB88-vdW": -0.16, "RPBE": -0.26}, {"member": "Cu(111)", "rev-vdW-DF2": 0.25, "r²SCAN+rVV10": 0.1, "optB88-vdW": 0.3, "RPBE": 0.17}], "agreement": {"margin": 0.05, "all methods but RPBE": {"on_each_member's_sign": {"agree": 2, "disagree": 0}, "on_each_pair's_order": {"agree": 1, "disagree": 0}}, "all methods": {"on_each_member's_sign": {"agree": 2, "disagree": 0}, "on_each_pair's_order": {"agree": 1, "disagree": 0}}, "r²SCAN+rVV10 against rev-vdW-DF2": {"on_each_member's_sign": {"agree": 2, "disagree": 0}, "on_each_pair's_order": {"agree": 1, "disagree": 0}, "mean_difference": -0.075, "mean_absolute_difference_as_percent_of_the_mean_size": 32.6, "mean_absolute_difference_in_changes_between_members_as_percent_of_their_mean_size": 32.6}, "optB88-vdW against rev-vdW-DF2": {"on_each_member's_sign": {"agree": 2, "disagree": 0}, "on_each_pair's_order": {"agree": 1, "disagree": 0}, "mean_difference": 0.05, "mean_absolute_difference_as_percent_of_the_mean_size": 21.7, "mean_absolute_difference_in_changes_between_members_as_percent_of_their_mean_size": 0.0}, "RPBE against rev-vdW-DF2": {"on_each_member's_sign": {"agree": 2, "disagree": 0}, "on_each_pair's_order": {"agree": 1, "disagree": 0}, "mean_difference": -0.065, "mean_absolute_difference_as_percent_of_the_mean_size": 28.3, "mean_absolute_difference_in_changes_between_members_as_percent_of_their_mean_size": 6.5}}}, {"quantity": "the barrier, as the rise from the reactants to the highest of them, the top and the products, in eV", "methods_and_checks": ["Plane-wave PAW DFT. rev-vdW-DF2 made the structures and vibrations, from starts that learned potentials proposed, and r²SCAN+rVV10, optB88-vdW and RPBE are single points on those structures. optB88-vdW is close kin to rev-vdW-DF2, so their agreement shows little, and RPBE has no dispersion, so it binds large fragments too weakly. A star marks what is adsorbed. Each fragment is alone in its cell on a clean face, where a film that grows is crowded and rough. Energies are electronic, with no zero-point energy unless they say so. Against 15 barriers of small molecules on Ru, Rh, Ir and NiAl, derived from measurements (three are those of functionals that match molecular beams, one of them RPBE), the mean absolute error was 0.41 eV (46% of the mean size) in rev-vdW-DF2, 0.50 (55%) in r²SCAN+rVV10, 0.35 (39%) in optB88-vdW and 0.16 (18%) in RPBE. On average rev-vdW-DF2 put the 7 from the gas 0.56 eV (77%) too low, the 5 splittings on the surface 0.29 eV (31%) too low and the 3 recombinations 0.28 eV (22%) too high. In rev-vdW-DF2, 29 differences between them of over 0.2 eV (0.87 on average) were 58% off, and 86% had the right sign. So rev-vdW-DF2 missed our pass mark (0.2 eV and 25%, with differences under 50% off and 85% right in sign). RPBE met it. Trends between faces are barely tested. No measured case had a halogen, a precursor or a large ligand, or was on Mo or a silicide."], "members": [{"member": "Co(0001)", "note": "The top changes the cell's moment by -2.0 μB in rev-vdW-DF2, but by +0.4 in r²SCAN+rVV10, so their magnetic states may differ.", "rev-vdW-DF2": 0.29, "r²SCAN+rVV10": 0.28, "optB88-vdW": 0.3, "RPBE": 0.43}, {"member": "Cu(111)", "rev-vdW-DF2": 0.51, "r²SCAN+rVV10": 0.42, "optB88-vdW": 0.54, "RPBE": 0.73}], "agreement": {"margin": 0.05, "all methods but RPBE": {"on_each_member's_sign": {"agree": 2, "disagree": 0}, "on_each_pair's_order": {"agree": 1, "disagree": 0}}, "all methods": {"on_each_member's_sign": {"agree": 2, "disagree": 0}, "on_each_pair's_order": {"agree": 1, "disagree": 0}}, "r²SCAN+rVV10 against rev-vdW-DF2": {"on_each_member's_sign": {"agree": 2, "disagree": 0}, "on_each_pair's_order": {"agree": 1, "disagree": 0}, "mean_difference": -0.05, "mean_absolute_difference_as_percent_of_the_mean_size": 12.5, "mean_absolute_difference_in_changes_between_members_as_percent_of_their_mean_size": 36.4}, "optB88-vdW against rev-vdW-DF2": {"on_each_member's_sign": {"agree": 2, "disagree": 0}, "on_each_pair's_order": {"agree": 1, "disagree": 0}, "mean_difference": 0.02, "mean_absolute_difference_as_percent_of_the_mean_size": 5.0, "mean_absolute_difference_in_changes_between_members_as_percent_of_their_mean_size": 9.1}, "RPBE against rev-vdW-DF2": {"on_each_member's_sign": {"agree": 2, "disagree": 0}, "on_each_pair's_order": {"agree": 1, "disagree": 0}, "mean_difference": 0.18, "mean_absolute_difference_as_percent_of_the_mean_size": 45.0, "mean_absolute_difference_in_changes_between_members_as_percent_of_their_mean_size": 36.4}}}]}